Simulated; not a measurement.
{"material": "amorphous Nb₀.₈Mg₀.₂O₁.₆N₀.₄ on GaN", "family": "amorphous insulators on GaN and silicon carbide", "design": {"channel": "GaN", "host": "Nb", "guest": "Mg", "share": 0.2, "nitrogen": 0.2}, "what": "one cell of amorphous Nb₀.₈Mg₀.₂O₁.₆N₀.₄", "formula": "Mg7Nb28N14O56", "method": "Quenched from the melt with the learned potential PET-MAD, which also gave the vibrations, and relaxed with its cell in r²SCAN (our DFT code). The gap with vibrations is from one snapshot, so its difference from the gap at rest is noisy. A gap is at Γ. It passes over one filled level for every 20 anions, and up to as many empty ones that are spread over fewer than ten atoms. The optical permittivity is from r²SCAN in VASP.", "check_against_measurements": {"summary": "Barriers for holes were compared with 18 photoemission values from three groups, mostly of simple oxides on GaN. A change of insulator within one group's values was 0.63 eV off, against 1.03 eV for predicting no change, but among the metal oxides alone it was hardly better than predicting no change. Barriers for electrons failed the same check (1.6 eV off, no better than no change), and oxynitrides, the interface's own dipole and the other properties are unchecked.", "properties": {"barrier for holes": {"bar": "missed, with an error in a change of 0.63 eV, where 0.5 was allowed and predicting no change gives 1.03", "least_change_taken_as_resolved": "0.65 eV"}}, "failed": {"barrier for electrons": "an error in a change of 1.63 eV, against a bar of 0.50 and 1.60 for predicting no change"}}, "known_limit": "Against 12 measured cases on GaN and SiC, ten of this method's conduction edges were within about 0.8 eV, as often high as low. MgO's was about 3 eV too low, and that of an oxide of Al and Ti 1.5 eV too high. So a change in the barrier for electrons between insulators was no better than predicting none.", "caveats": ["By our own rule, a cell is partly crystallised if its cations' strongest Bragg peak is over half a perfect crystal's. Glassy ones have 0.15 to 0.4 of it, and some lie between.", "The hybrid's gaps of these glasses can miss those of real films by about 2 eV either way. Silica's is 9.9 eV against a measured 8.9 (Afanas'ev and Stesmans, 2000), and MgO's barriers on GaN are 2.3 eV for holes and 0.1 for electrons, against a measured 1.2 and 2.8 (Supardan and colleagues, 2019)."], "quench_ps": 13.8, "partly_crystallised": false, "gap_ev": {"r2scan": 2.83, "hse06": 3.653, "dielectric_dependent_pbe0": 3.98, "dielectric_dependent_pbe0_with_vibrations": 3.889}, "cations": {"Mg": {"anions_around": 5.286, "median_bond_angstrom": 2.066}, "Nb": {"anions_around": 5.714, "median_bond_angstrom": 2.007}}, "largest_force_left_ev_angstrom": 0.07, "structure_from_learned_potential": {"lattice_angstrom": [[11.507, 0.0, 0.0], [0.0, 11.507, 0.0], [0.0, 0.0, 11.507]], "sites_fractional": [["O", 0.9113, 0.6907, 0.5894], ["Nb", 0.7802, 0.7349, 0.6823], ["Nb", 0.706, 0.853, 0.0691], ["O", 0.3136, 0.3855, 0.0124], ["Mg", 0.5582, 0.2266, 0.7457], ["O", 0.9441, 0.2393, 0.2278], ["N", 0.5689, 0.4065, 0.414], ["Mg", 0.8458, 0.1078, 0.118], ["O", 0.0409, 0.1452, 0.4327], ["O", 0.6315, 0.075, 0.8186], ["Nb", 0.0765, 0.5919, 0.0166], ["O", 0.4195, 0.2036, 0.8514], ["O", 0.4704, 0.1983, 0.6027], ["Nb", 0.6899, 0.9162, 0.492], ["O", 0.1969, 0.1603, 0.9881], ["O", 0.0693, 0.8886, 0.6116], ["O", 0.6532, 0.6035, 0.3188], ["O", 0.4328, 0.4882, 0.2192], ["O", 0.121, 0.517, 0.6257], ["Nb", 0.6182, 0.3952, 0.0221], ["N", 0.5406, 0.1651, 0.3526], ["O", 0.5939, 0.3144, 0.1578], ["Nb", 0.1784, 0.4653, 0.4722], ["O", 0.7651, 0.8963, 0.6752], ["O", 0.6463, 0.3606, 0.6709], ["N", 0.6622, 0.9295, 0.3274], ["O", 0.9247, 0.0159, 0.2503], ["Nb", 0.6645, 0.3004, 0.3314], ["O", 0.2043, 0.5639, 0.1512], ["O", 0.7551, 0.4806, 0.0067], ["O", 0.6756, 0.0367, 0.0839], ["Nb", 0.4218, 0.8015, 0.2174], ["Nb", 0.1304, 0.947, 0.7562], ["Nb", 0.2891, 0.7815, 0.9098], ["N", 0.5498, 0.9754, 0.5385], ["O", 0.7414, 0.1456, 0.2622], ["O", 0.7682, 0.5223, 0.5192], ["O", 0.7761, 0.398, 0.2485], ["Nb", 0.0204, 0.7823, 0.4965], ["O", 0.4224, 0.6829, 0.1038], ["Nb", 0.4535, 0.1007, 0.4836], ["O", 0.2703, 0.8055, 0.2977], ["O", 0.0923, 0.7682, 0.9595], ["N", 0.6671, 0.6179, 0.7408], ["N", 0.046, 0.5061, 0.8861], ["O", 0.5507, 0.8776, 0.1349], ["Nb", 0.9405, 0.8203, 0.9276], ["Mg", 0.5627, 0.6528, 0.8927], ["O", 0.1989, 0.046, 0.1994], ["O", 0.6203, 0.281, 0.9143], ["Nb", 0.7882, 0.0414, 0.8196], ["Nb", 0.4807, 0.5409, 0.3791], ["N", 0.1937, 0.3286, 0.78], ["O", 0.3064, 0.864, 0.0705], ["Nb", 0.9356, 0.8503, 0.2437], ["Nb", 0.1535, 0.1838, 0.5481], ["O", 0.6668, 0.7081, 0.0153], ["Nb", 0.6325, 0.5096, 0.6134], ["O", 0.0516, 0.7532, 0.1984], ["O", 0.0841, 0.9017, 0.3787], ["Nb", 0.8834, 0.1381, 0.376], ["Nb", 0.0639, 0.4162, 0.737], ["O", 0.817, 0.03, 0.4771], ["N", 0.9801, 0.9484, 0.828], ["O", 0.8823, 0.7077, 0.8128], ["Nb", 0.2808, 0.0303, 0.054], ["Nb", 0.2323, 0.9674, 0.3388], ["O", 0.9169, 0.6539, 0.0209], ["N", 0.8817, 0.7953, 0.3951], ["Mg", 0.859, 0.5387, 0.8773], ["O", 0.8907, 0.8986, 0.0699], ["O", 0.4278, 0.0859, 0.0695], ["Nb", 0.5875, 0.0371, 0.2405], ["Mg", 0.5595, 0.1235, 0.9669], ["O", 0.8768, 0.4219, 0.7396], ["Mg", 0.1715, 0.6648, 0.2863], ["Nb", 0.948, 0.4011, 0.25], ["Nb", 0.8488, 0.2979, 0.6231], ["O", 0.8413, 0.12, 0.9426], ["O", 0.5051, 0.508, 0.9751], ["N", 0.2753, 0.0643, 0.4664], ["O", 0.4754, 0.7122, 0.3354], ["Nb", 0.3534, 0.5301, 0.0861], ["O", 0.4961, 0.573, 0.55], ["N", 0.0098, 0.2821, 0.6215], ["Nb", 0.2829, 0.2693, 0.9002], ["N", 0.2365, 0.3144, 0.5122], ["N", 0.8023, 0.2724, 0.453], ["O", 0.8155, 0.1566, 0.6965], ["O", 0.7844, 0.77, 0.1949], ["Mg", 0.7913, 0.6028, 0.1306], ["O", 0.2186, 0.8017, 0.7604], ["O", 0.4377, 0.7639, 0.8693], ["O", 0.2402, 0.9619, 0.897], ["O", 0.0041, 0.4635, 0.1139], ["O", 0.1154, 0.6655, 0.4477], ["O", 0.757, 0.8862, 0.9075], ["O", 0.6918, 0.7444, 0.524], ["Nb", 0.7845, 0.6403, 0.3972], ["O", 0.415, 0.9684, 0.2889], ["O", 0.8872, 0.5773, 0.2904], ["O", 0.2529, 0.6227, 0.9511], ["O", 0.3101, 0.5389, 0.399], ["O", 0.1725, 0.0912, 0.6929], ["N", 0.0622, 0.4318, 0.3683]]}, "structure_after_r2scan": {"lattice_angstrom": [[11.504, 0.176, -0.182], [0.176, 11.17, -0.423], [-0.182, -0.423, 11.368]], "sites_fractional": [["O", 0.9355, 0.704, 0.5988], ["Nb", 0.7695, 0.7197, 0.6516], ["Nb", 0.7096, 0.8478, 0.0728], ["O", 0.3143, 0.3546, 0.9943], ["Mg", 0.5646, 0.187, 0.7274], ["O", 0.9354, 0.2391, 0.2271], ["N", 0.6059, 0.4491, 0.383], ["Mg", 0.8247, 0.1248, 0.1314], ["O", 0.0909, 0.1322, 0.4329], ["O", 0.6399, 0.0647, 0.8344], ["Nb", 0.0703, 0.5783, 0.033], ["O", 0.4259, 0.1613, 0.847], ["O", 0.451, 0.249, 0.6045], ["Nb", 0.7145, 0.971, 0.5177], ["O", 0.2092, 0.1471, 0.9969], ["O", 0.0963, 0.9132, 0.6016], ["O", 0.5981, 0.6708, 0.285], ["O", 0.4476, 0.4362, 0.2169], ["O", 0.1246, 0.523, 0.6338], ["Nb", 0.6148, 0.396, 0.9927], ["N", 0.5048, 0.1967, 0.3368], ["O", 0.5535, 0.2678, 0.0811], ["Nb", 0.1852, 0.4774, 0.4761], ["O", 0.7772, 0.8996, 0.673], ["O", 0.6839, 0.3445, 0.6131], ["N", 0.6797, 0.9592, 0.3483], ["O", 0.9045, 0.0211, 0.2544], ["Nb", 0.5949, 0.3219, 0.2561], ["O", 0.1925, 0.519, 0.1526], ["O", 0.7311, 0.5006, 0.9507], ["O", 0.6705, 0.0244, 0.0896], ["Nb", 0.4435, 0.8029, 0.2695], ["Nb", 0.1353, 0.9366, 0.7663], ["Nb", 0.2828, 0.7606, 0.9201], ["N", 0.5826, 0.052, 0.569], ["O", 0.7036, 0.1854, 0.2513], ["O", 0.7587, 0.5886, 0.515], ["O", 0.7073, 0.4096, 0.1516], ["Nb", 0.025, 0.7855, 0.5038], ["O", 0.3812, 0.6502, 0.2068], ["Nb", 0.4544, 0.1354, 0.4847], ["O", 0.2703, 0.8303, 0.3191], ["O", 0.0894, 0.7441, 0.9657], ["N", 0.6567, 0.6166, 0.71], ["N", 0.0513, 0.4773, 0.8966], ["O", 0.5579, 0.8655, 0.1648], ["Nb", 0.9347, 0.8032, 0.9204], ["Mg", 0.5656, 0.6305, 0.8715], ["O", 0.2104, 0.0525, 0.2218], ["O", 0.6122, 0.3061, 0.8555], ["Nb", 0.7987, 0.042, 0.8306], ["Nb", 0.4689, 0.5615, 0.3632], ["N", 0.2195, 0.3195, 0.7514], ["O", 0.3185, 0.8444, 0.0857], ["Nb", 0.9462, 0.844, 0.2463], ["Nb", 0.1905, 0.2018, 0.5901], ["O", 0.6485, 0.7216, 0.9954], ["Nb", 0.632, 0.4951, 0.5709], ["O", 0.0566, 0.7268, 0.2002], ["O", 0.0663, 0.905, 0.3723], ["Nb", 0.9351, 0.1511, 0.3782], ["Nb", 0.0743, 0.4116, 0.7337], ["O", 0.8445, 0.0825, 0.4952], ["N", 0.9861, 0.936, 0.8338], ["O", 0.8679, 0.6973, 0.7985], ["Nb", 0.2871, 0.0166, 0.0751], ["Nb", 0.2152, 0.9859, 0.3683], ["O", 0.9088, 0.643, 0.0082], ["N", 0.8836, 0.7963, 0.3944], ["Mg", 0.8615, 0.5332, 0.858], ["O", 0.895, 0.8749, 0.0804], ["O", 0.4351, 0.0633, 0.0886], ["Nb", 0.5849, 0.0427, 0.2499], ["Mg", 0.5501, 0.1176, 0.9756], ["O", 0.8901, 0.4257, 0.7126], ["Mg", 0.2046, 0.6637, 0.2842], ["Nb", 0.9335, 0.4071, 0.2819], ["Nb", 0.8585, 0.2818, 0.6125], ["O", 0.845, 0.1283, 0.9626], ["O", 0.4899, 0.5152, 0.9867], ["N", 0.2952, 0.0672, 0.5022], ["O", 0.4517, 0.7368, 0.4163], ["Nb", 0.3441, 0.492, 0.0852], ["O", 0.4769, 0.5412, 0.5382], ["N", 0.0286, 0.258, 0.6333], ["Nb", 0.2799, 0.2194, 0.8718], ["N", 0.2448, 0.3245, 0.5083], ["N", 0.8759, 0.3073, 0.4422], ["O", 0.8173, 0.1556, 0.7131], ["O", 0.7876, 0.7512, 0.1995], ["Mg", 0.8011, 0.5605, 0.1133], ["O", 0.2019, 0.7777, 0.7675], ["O", 0.4249, 0.7336, 0.8671], ["O", 0.2422, 0.94, 0.9153], ["O", 0.9655, 0.4752, 0.1373], ["O", 0.1299, 0.6725, 0.4479], ["O", 0.7699, 0.8859, 0.9141], ["O", 0.6824, 0.7887, 0.5071], ["Nb", 0.7459, 0.6895, 0.3653], ["O", 0.4339, 0.9754, 0.3245], ["O", 0.826, 0.5498, 0.3069], ["O", 0.2603, 0.6032, 0.9768], ["O", 0.3032, 0.5365, 0.3817], ["O", 0.2029, 0.0918, 0.7468], ["N", 0.0692, 0.4373, 0.3637]]}, "run_times": ["r²SCAN and HSE06 on the channel's crystal in our DFT code (4 atoms): 11 s on 16 vCPUs (Intel Xeon).", "melt, quench and vibrations of the glass with PET-MAD, 6 runs (105 atoms): 1,789 to 2,000 s each on 4 vCPUs (AMD EPYC).", "r²SCAN relaxation of the glass in our DFT code, 6 runs (105 atoms): 423 to 779 s each on 16 vCPUs (AMD EPYC, Intel Xeon).", "levels of the glass in our DFT code, once with HSE06 and twice with dielectric-dependent PBE0, 6 runs (105 atoms): 432 to 532 s each on 16 vCPUs (AMD EPYC, Intel Xeon).", "melt and quench of the insulator on the channel with PET-MAD, 10 runs (281 atoms): 1,163 to 2,845 s each on 16 vCPUs (AMD EPYC).", "r²SCAN relaxation of the stack in our DFT code, 10 runs (371 atoms): 392 to 809 s each on 16 vCPUs (AMD EPYC, Intel Xeon)."]}